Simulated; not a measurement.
{"formula": "Rb2TiP2", "space_group": "Ibam", "property": "refractive index and optical absorption", "method": {"name": "r²SCAN+rVV10 by independent particles, moved to HSE06's gap, without excitons, local fields, phonons or spin–orbit coupling", "program": "dft", "known_error": "In our tests on 54 crystals with direct gaps over 1.2 eV, it missed the refractive index measured below the gap by 3% on average, while Abbe numbers were about a quarter too high, and absorption near the edge was often only half the measured."}, "notes": ["The onsets share the error of HSE06's gap. In our tests on 150 semiconductors to which it gave 1 to 4 eV, HSE06 missed the measured gap by 0.3 eV on average, and was up to about 1 eV too narrow in ionic ones.", "Coordinates of k are in the reciprocal axes of the conventional cell."], "caution": "Some of these results are doubtful; see the notes after them.", "values": {"refractive_index_at_long_wavelengths": 2.62, "electronic_permittivity": 7.13, "refractive_index_at_589_nm": 2.42, "refractive_index_at_589_nm_by_polarisation": {"along a": 2.85, "along b": 2.67, "along c": 1.75}, "birefringence_at_long_wavelengths": 1.053, "birefringence_at_589_nm": 1.103, "abbe_number": null, "onset_of_direct_absorption_at_1_per_μm_eV": 1.15, "onset_above_band_gap_eV": 0.09, "onset_of_direct_absorption_at_10_per_μm_eV": 1.38, "direct_absorption_at_589_nm_per_μm": 6.7, "efficiency_of_an_ideal_solar_cell_0.5_μm_thick_by_direct_absorption_percent": 30.2}, "structure": {"cell": {"a": 7.28, "b": 13.443, "c": 6.388}, "sites": [["Rb", "8j", 0.1444, 0.3473, 0], ["Ti", "4a", 0, 0, 0.25], ["P", "8j", 0.1722, 0.0937, 0]], "relaxed_in": "r²SCAN+rVV10", "starting_structure": "a calculated one from the Alexandria database"}, "ground_state": {"method": "r²SCAN+rVV10", "program": "dft", "energy_above_hull_meV_per_atom": 0, "magnetic_order": "none"}, "notes_on_the_results": {"notes": ["Every transition is moved up by 0.43 eV, which makes the least direct gap 1.06 eV, as in HSE06. That is also its band gap.", "The transition across r²SCAN+rVV10's least direct gap, at the zone-boundary point k = (0, 1, 0), is forbidden or nearly so: its Kane energy 2|p|²/m is under 0.01 eV. The first transition at that point whose mean Kane energy is 1 eV or more lies 0.08 eV higher.", "Some polarisation reaches 1 per μm at 1.13 eV, and at 2.00 eV all of them do, a spread of 0.87 eV. By axis, it is first reached at 2.00 eV along a, 1.37 eV along b and 1.13 eV along c.", "Up to 8 eV, the mean ε₂, smoothed by 0.1 eV, has 6 peaks, of which the lowest in energy and the most prominent are 7.6 at 1.5 eV, 7.6 at 3.3 eV, 6.7 at 4.1 eV and 8.7 at 5.1 eV.", "Light of 589 nm lies above the direct gap, so the index there is the real part of a complex one, which we haven't tested and which can change fast with the wavelength. The mean index rises by 0.2885 from 656 to 486 nm, for an Abbe number of 4.9, which doesn't count, since the crystal absorbs at or near those wavelengths.", "The mean indices, the absorption, its onsets and the efficiency are from n and k averaged over the three principal polarisations, whose permittivities are the eigenvalues of the complex tensor. The electronic permittivity is the mean of those eigenvalues in the static limit, and so needn't be the mean index squared. At 589 nm the three polarisations have indices of 1.75, 2.67 and 2.85, and coefficients 4πk/λ of 12, 3.4 and 4.5 per μm. Where the polarisations differ much, a real film or powder can be far from their mean, depending on its grains' size and orientation.", "Sunlight (AM1.5G) offers 45.1 mA/cm² above the band gap of 1.06 eV, of which a film 500 nm thick on a mirror, with no reflection at its front, absorbs 42.7. With only the radiative loss of a perfect absorber with that gap, a film's efficiency would be 30.2%.", "The remaining notes are on the crystal's structure and ground state.", "At its size, the gap in r²SCAN+rVV10 is typically 20 to 40% too narrow, by our tests, and can be under half the real one."]}, "run_times": {"this_property": ["HSE06 single point with band energies (10 atoms, 48 k-points, bands at 3 k-points): 12 s on 16 vCPUs (AMD EPYC).", "r²SCAN+rVV10 single point with independent-particle optics (10 atoms, 120 k-points, 60-point k-mesh for the optics, 105 bands, k·p interpolation between the k-points): 69 s on 4 vCPUs (Intel Xeon).", "r²SCAN+rVV10 single point with independent-particle optics (10 atoms, 120 k-points, 1 k-point for the optics, 27 empty bands): 42 s on 4 vCPUs (Intel Xeon).", "Together these used 11 vCPU-minutes."]}}